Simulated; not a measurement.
{"formula": "CaMgSe2", "space_group": "R-3m", "property": "point defect", "of": {"defect": "interstitial H"}, "method": {"name": "r²SCAN supercell at one k-point, searched from several starting structures in PBEsol, corrected for its size, and set against HSE06's band edges", "program": "VASP 6.6.1, with our DFT code for the band edges and the permittivity, and pydefect 0.10.1 for the correction", "known_error": "Hydrogen's levels were 0.07 eV from measured ones on average in eight semiconductors, though in wide gaps it came out deep where a shallow state is also seen; formation energies were 0.5 eV off for Schottky and Frenkel pairs, nearly all in halides, and a like calculation of neutral oxygen vacancies was 0.8 eV off."}, "notes": ["Charges from +1 to −1 were calculated, in a supercell of 48 atoms whose images lie 10.7 Å apart. There, at one mean-value k-point, away from Γ, VASP relaxed ten defect structures with PBEsol, and then, with r²SCAN, the best at each charge that the defect held. A relaxation stops, often at its first step in the second functional, once it is predicted to gain under 4 meV more in the first or 8 meV in the second, and that gain is counted. One that runs out of steps may have up to 50 meV left. The size correction (after Kumagai and Oba) uses a static permittivity of 13.6 to 13.7 by axis.", "H₂ is taken as no richer than at 1000 K and 1 bar, and all else is at 0 K.", "Only its likeliest places were calculated, so a lower one may have been missed. Only the nearest neighbours are listed, so longer bonds may be left out. HSE06 often makes so wide a gap too narrow, by a few tenths of an eV or, in the widest, by over 2 eV, so levels may lie further from one edge or both than is given, and one just inside the true gap may be missed. The edges' error also passes into the formation energies of charged states, and of those with a shallow or localised carrier.", "The remaining notes are on the crystal's structure and ground state.", "The gap in r²SCAN is typically 20 to 30% too narrow, by our tests."], "structure": {"cell": {"a": 4.034, "c": 19.771}, "sites": [["Ca", "3a", 0, 0, 0], ["Mg", "3b", 0, 0, 0.5], ["Se", "6c", 0, 0, 0.2433]], "relaxed_in": "r²SCAN", "starting_structure": "a calculated one from the Alexandria database"}, "values": {"host_band_gap_eV": 3.37, "stable_charges": [1, -1], "transition_levels": [{"charges": "+1/-1", "above_valence_band_eV": 1.67, "below_conduction_band_eV": 1.69}], "formation_energy_with_fermi_level_at_valence_band_top_eV": {"+1": 0.68, "-1": 4.02}, "formation_energy_with_fermi_level_in_mid_gap_eV": 2.34, "growth_for_these_energies": {"favours_the_defect": "most", "chemical_potentials_from_elements_at_0_K_eV": {"H": -0.71}, "in_equilibrium_with": ["H₂ gas at 1000 K and 1 bar"]}}, "ground_state": {"method": "r²SCAN", "program": "our DFT code", "energy_above_hull_meV_per_atom": 27, "magnetic_order": "none"}, "notes_on_the_results": {"notes": ["Aligned by the mean electrostatic potential, HSE06's valence-band top lies 0.31 eV below r²SCAN's, and its conduction-band bottom 0.15 eV above r²SCAN's, whose gap is 2.90 eV with the supercell's settings. Unless it is said below, a deep level stays put while those edges move, so its depth changes by that edge's shift.", "The level (+1/−1) takes more than one electron at once (negative U), and there the charge 0 lies 0.20 eV higher with its hole self-trapped (and its self-interaction taken out).", "At a charge of +1, it has 1 Se at 1.56 Å. At a charge of −1, it has 3 Ca at 2.19 Å and 1 Mg at 2.44 Å.", "The following capture's numbers are only for information, and aren't settled, since one of its two states is never stable. At a charge of 0 the defect can capture an electron from the conduction-band bottom, which frees 1.89 eV. The atoms then move, by 3.3 amu^½ Å in mass-weighted distance, and give 0.91 eV to phonons, so the emission peaks at 0.98 eV. Of that relaxation, 0.19 eV is the correction for the cell's size, mostly for the ions' polarisation beyond it. The motion and its forces are only those within the cell. By the forces that set off that motion, the phonons' mean energy is 71 meV, and so the Huang–Rhys factor is 13. That makes the band 0.60 eV wide at half its height in the cold, and 0.64 eV at 300 K. The two states' parabolas cross 0.27 eV up, which is the classical barrier to capture without light. Any error in HSE06's gap passes into these energies. This capture is at the level (0/−1), 1.47 eV above the valence-band top and 1.89 eV below the conduction-band bottom. That isn't among the levels above, since the state at a charge of 0 misses being stable by 0.20 eV where it comes nearest. In that state the hole traps itself. 33% of its orbital is on one Se, with 25% on one H nearby. The Se's 3 bonds to Mg, of 2.67 Å, lengthen by 0.07 Å, and its 3 bonds to Ca, of 2.97 to 3.00 Å, lengthen by between 0.03 and 0.06 Å.", "With the Fermi level at the valence-band top, the formation energy is 2.55 eV at a charge of 0. By these runs that charge is never stable."]}, "run_times": {"this_property": ["Our DFT code, r²SCAN single point (4 atoms, 108 k-points): 3 s on 4 vCPUs (Intel Xeon).", "Our DFT code, HSE06 single point (4 atoms, 108 k-points): 6 s on 16 vCPUs (Intel Xeon).", "Our DFT code, r²SCAN single point with band energies (4 atoms, 196 k-points, bands at 4 k-points): 4 s on 4 vCPUs (Intel Xeon).", "Our DFT code, r²SCAN DFPT Γ-point phonons, permittivity and Born charges with their ground state (4 atoms, 108 k-points, further k-points of its own for the field's response): 26 s on 4 vCPUs (AMD EPYC).", "pydefect, finite-size charge corrections, 17 runs: 2 to 4 s each on 4 vCPUs (AMD EPYC), summing to 47 s.", "Its runs, timed or not, include those on the perfect crystal, and any on an element, but not those behind its hull of competing phases."]}}